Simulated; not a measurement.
{"formula": "La5YBi6", "space_group": "C2/m", "property": "plasma frequency and Fermi velocity", "method": {"name": "r²SCAN+rVV10", "program": "The DFT code and BoltzTraP2 26.3.1", "known_error": "In our tests on 28 metals, its plasma frequencies missed the measured ones by 13% in the median and were mostly too high, most of all in the magnets Fe and FeSn, at 1.7 and 2.6 times the measured."}, "notes": ["BoltzTraP2 interpolated the bands from 1098 irreducible k-points. The sums over the Fermi surface are at 300 K, without spin–orbit coupling. The plasma frequency is Drude's, unscreened. All electrons are taken to have one mean free path λ, which isn't calculated. Correlations that make electrons heavier are left out."], "caution": "Some of these results are doubtful; see the notes after them.", "structure": {"cell": {"a": 8.049, "b": 13.941, "c": 8.051, "beta": 109.48}, "sites": [["La", "2a", 0, 0, 0], ["La", "4g", 0, 0.3312, 0], ["La", "4h", 0, 0.166, 0.5], ["Y", "2d", 0, 0.5, 0.5], ["Bi", "4i", 0.2562, 0, 0.7474], ["Bi", "8j", 0.2448, 0.3366, 0.7451]], "relaxed_in": "r²SCAN+rVV10", "starting_structure": "a calculated one from the Alexandria database"}, "values": {"plasma_frequency_eV": 1.22, "rms_fermi_velocity_1e5_m_per_s": 4.75, "resistivity_times_mean_free_path_1e-16_ohm_m2": 161, "lowest_plasma_frequency_eV": 1.21, "highest_plasma_frequency_eV": 1.22, "resistivity_times_mean_free_path_along_best_axis_1e-16_ohm_m2": 160, "resistivity_times_mean_free_path_along_worst_axis_1e-16_ohm_m2": 163}, "ground_state": {"method": "r²SCAN+rVV10", "program": "dft", "energy_above_hull_meV_per_atom": 8, "magnetic_order": "none"}, "notes_on_the_results": {"notes": ["The plasma frequency is 1.21 eV along b and 1.22 across that direction, with a root mean square of 1.22. On their own k-mesh, these sums have 0.089 states per eV and atom at the Fermi level.", "The resistivity times λ is 160 × 10⁻¹⁶ Ω m² at 11° from [101], 162 at 11° from [10−1] and 163 along b, with a harmonic mean of 161.", "In this method it has few carriers, whose number rests on a slight overlap of the bands, so these figures are only rough.", "The remaining notes are on the crystal's structure and ground state.", "Spin–orbit coupling takes the ground state's density of states at the Fermi level from 0.09 to 0.17 per eV per atom."]}, "run_times": {"this_property": ["r²SCAN+rVV10 single point with band energies, 7 runs (12 atoms, 96 k-points): from 17 s (bands at 60 k-points) to 91 s (bands at 1,098 k-points) on 16 vCPUs (AMD EPYC), summing to 5.0 min.", "BoltzTraP2, band interpolation and Boltzmann transport, 4 runs (12 atoms, 6 bands): from 3 s (60 irreducible k-points) to 6 s (1,098 irreducible k-points) on 4 vCPUs (AMD EPYC), summing to 15 s.", "Together these used 80 vCPU-minutes."]}}